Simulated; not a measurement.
{"formula": "Na2PuO3", "space_group": "C2/c", "property": "band gap", "method": {"name": "HSE06, without phonons or spin–orbit coupling", "program": "dft", "known_error": "We have no test on such magnets, and in our tests on four magnetic dioxides of actinides HSE06 missed the measured gap by 0.3 eV on average."}, "notes": ["The least direct gap is taken within one spin.", "HSE06's band edges were sought on its k-mesh, at points where the ground state's bands lie at or near their edges, and where its own levels pointed to a narrower gap. So a place that symmetry doesn't fix is usually taken from those bands, and is only rough.", "Spin–orbit coupling, which is left out, splits a partly filled f shell, and may change this gap markedly.", "Coordinates of k are in the reciprocal axes of the conventional cell.", "The remaining notes are on the crystal's structure and ground state.", "A partly filled 5f shell has several states in r²SCAN, and a calculation can end in one that is up to 0.1 eV per atom above the lowest, with another gap and another ranking of the magnetic orders.", "r²SCAN puts the filled 5f levels of plutonium too high and the empty ones too low, so the real gap may be much wider than r²SCAN's, as it was by 1.5 to 2 eV in our tests of three dioxides.", "r²SCAN can choose the wrong magnetic order, or give one to a crystal that really has none."], "caution": "The crystal's structure or ground state is in some doubt; see the notes after the results.", "structure": {"cell": {"a": 5.93, "b": 10.339, "c": 11.127, "beta": 100.48}, "sites": [["Na", "4c", 0.25, 0.25, 0], ["Na", "4e", 0, 0.5849, 0.25], ["Na", "8f", 0.2362, 0.4216, 0.4997], ["Pu", "4e", 0, 0.2506, 0.25], ["Pu", "4e", 0, 0.9182, 0.25], ["O", "8f", 0.0996, 0.0841, 0.1417], ["O", "8f", 0.1427, 0.4029, 0.1388], ["O", "8f", 0.1451, 0.2332, 0.6416]], "relaxed_in": "r²SCAN", "starting_structure": "a guess, made by putting other elements into another crystal's structure, and relaxing or resizing it with learned potentials"}, "values": {"band_gap_eV": 2.8, "gap_type": "indirect", "valence_top_at": "zone-boundary point k = (0.5, 0.5, −0.5)", "conduction_bottom_at": "zone-boundary point k = (0, 0, 0.5)", "least_direct_gap_eV": 3.03, "least_direct_gap_at": "near k = (0.11, 0.26, 0.4)", "band_gap_with_spin_orbit_eV": null}, "ground_state": {"method": "r²SCAN", "program": "dft", "energy_above_hull_meV_per_atom": 0, "band_gap_eV": 0.79, "band_gap_with_spin_orbit_eV": 0.71, "magnetic_order": "ferromagnetic", "kind_of_order_is_decided_in_this_method": false}, "notes_on_the_results": {"notes": ["Both edges belong to the majority spin.", "HSE06 with spin–orbit coupling isn't set up here for magnets. The change that the coupling makes in r²SCAN would leave a gap of 2.71 eV, but what it does to this partly filled shell there needn't hold in HSE06.", "The remaining notes are on the crystal's structure and ground state.", "The ground state's moments on plutonium are the spins alone, without the orbital moments that spin–orbit coupling brings. The real moments on plutonium, and their order, may be quite different, or they may vanish.", "The magnetic order is undecided, since the lowest states are too close to rank with confidence.", "A distortion to a lower symmetry strains the crystal by up to 0.4%, which is averaged out in the structure that is given."]}, "run_times": {"this_property": ["HSE06 single point with band energies, 2 runs (24 atoms, 24 k-points, bands at 8 k-points, spin-polarised): 7.4 to 15 min each on 16 vCPUs.", "PBEsol+U single point, 2 runs (24 atoms, 12 k-points, spin-polarised): 34 to 57 s each on 4 vCPUs (Intel Xeon).", "PBEsol+U search for the lowest filling of the orbitals (24 atoms, 12 k-points, spin-polarised, light settings): 2.4 min on 4 vCPUs (Intel Xeon).", "Together these used 6.4 vCPU-hours."]}}